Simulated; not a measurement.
{"formula": "Tl3Mn2ScTe6", "space_group": "C2/m", "property": "relaxed structure and formation energy", "method": {"name": "r²SCAN+rVV10", "program": "our DFT code"}, "notes": ["A learned potential took the relaxation's first steps, and DFT finished it. No distortion of lower symmetry was looked for, except any that an order of spins or orbitals brings, so the crystal may be unstable against one.", "The values with spin–orbit coupling rest on a further run, with no atom moved and the spins started along c. All the others leave it out. In our tests on six compounds, our DFT code and VASP differed by 0.01 eV per atom on average in the coupling's effect on the formation energy.", "The hull is built from a list of measured and predicted phases of these elements, in the same method. Most of those were relaxed by a learned potential and then loosely by DFT, which in a few left the potential's cell as it was.", "In our tests the cohesive energies of 22 transition metals missed by 0.4 eV per atom on average, and a compound carries its elements' errors in proportion.", "Without spin–orbit coupling, which lowers free atoms of Tl, Pb, Bi and Po, the cohesive energy is too high.", "The states at the Fermi level are averaged over about 0.1 eV.", "A label such as Tl1 counts that element's sites, in the structure's order.", "Our list of phases has no other structure of this formula, so none was compared.", "r²SCAN+rVV10 can give a metal moments that are too large, or that the real one lacks, and can choose the wrong order."], "structure": {"cell": {"a": 7.274, "b": 12.561, "c": 8.051, "beta": 107.18}, "sites": [["Tl", "2a", 0, 0, 0], ["Tl", "4g", 0, 0.34, 0], ["Mn", "4h", 0, 0.1683, 0.5], ["Sc", "2d", 0, 0.5, 0.5], ["Te", "4i", 0.2239, 0, 0.6984], ["Te", "8j", 0.2378, 0.3292, 0.7046]], "relaxed_in": "r²SCAN+rVV10", "before_relaxation": {"source": "a calculated one from the Alexandria database", "space_group": "C2/m", "cell": {"a": 7.249, "b": 12.521, "c": 8.288, "beta": 106.71}, "sites": [["Tl", "2a", 0, 0, 0], ["Tl", "4g", 0, 0.3405, 0], ["Mn", "4h", 0, 0.168, 0.5], ["Sc", "2d", 0, 0.5, 0.5], ["Te", "4i", 0.217, 0, 0.6913], ["Te", "8j", 0.2379, 0.3268, 0.6974]]}}, "values": {"formation_energy_eV_per_atom": -0.629, "energy_above_hull_meV_per_atom": 22, "cohesive_energy_eV_per_atom": 3.4, "band_gap_eV": 0.0, "states_at_fermi_level_per_eV_per_atom": 0.39, "unenhanced_sommerfeld_coefficient_mJ_per_K2_per_mol_of_atoms": 0.92, "density_g_per_cm3": 7.25, "volume_Å3_per_atom": 29.28, "magnetic_order": "ferromagnetic", "kind_of_order_is_decided_in_this_method": true, "net_moment_μB_per_formula_unit": 8.39, "formation_energy_with_spin_orbit_eV_per_atom": -0.601, "band_gap_with_spin_orbit_eV": 0.0, "states_at_fermi_level_with_spin_orbit_per_eV_per_atom": 0.39, "dimensions_of_bonding": 3, "is_polar": false, "nearest_neighbours_Å": {"Mn–Te": 2.85, "Sc–Te": 2.91, "Tl–Te": 3.3}, "neighbours": {"Tl1": "6 Te (2 at 3.30 and 4 at 3.35 Å) [TlTe₆ octahedron, angles 77 to 103°]", "Tl2": "6 Te (4 at 3.33 and 2 at 3.34 Å) [TlTe₆ octahedron, angles 77 to 106°]", "Mn": "6 Te (4 at 2.85 and 2 at 2.86 Å) [MnTe₆ octahedron, angles 84 to 93°]", "Sc": "6 Te (2 at 2.91 and 4 at 2.94 Å) [ScTe₆ octahedron, angles 85 to 95°]", "Te1": "2 Mn at 2.85 Å, 1 Sc at 2.91 Å and 3 Tl (1 at 3.30 and 2 at 3.33 Å)", "Te2": "2 Mn at 2.85 and 2.86 Å, 1 Sc at 2.94 Å and 3 Tl (1 at 3.33, 1 at 3.34 and 1 at 3.35 Å)"}, "lowest_mixture_of_other_formulas": [{"formula": "TlMnTe2", "space_group": "R-3m", "share_of_atoms": 0.667, "formation_energy_eV_per_atom": -0.436, "structure_is_from": "Alexandria"}, {"formula": "TlScTe2", "space_group": "R-3m", "share_of_atoms": 0.333, "formation_energy_eV_per_atom": -1.079, "structure_is_from": "the Materials Project"}], "energy_above_that_mixture_meV_per_atom": 22}, "notes_on_the_results": {"notes": ["Through its 6 Te, each Tl shares edges with 6 Tl, 4 Mn and 2 Sc, and corners with 4 Mn and 2 Sc. Through its 6 Te, Mn shares edges with 6 Tl, 3 Mn and 3 Sc, and corners with 6 Tl. Through its 6 Te, Sc shares edges with 6 Tl and 6 Mn, and corners with 6 Tl.", "The formation energy is relative to hcp Tl, antiferromagnetic δ-Mn (lower in r²SCAN+rVV10 than its usual form), hcp Sc (ferromagnetic in r²SCAN+rVV10, unlike the real metal; the moments lower that metal by about 40 meV per Sc atom) and trigonal Te."], "on_the_method": {"known_error": "On compounds with a large volume per atom in our tests, it missed measured formation enthalpies by 0.06 eV per atom and volumes by 1.7% on average. Its competing phases and elements may have used any of our builds. Put on one zero, their energies agreed within 0.13 meV per atom in nine of ten, but about one magnetic run in fifty ended in another state."}}, "run_times": {"relaxation_and_ground_state": ["The learned potential PET-OMat, first guess at the structure, which DFT may not use (12 atoms): 9 s on 4 vCPUs (AMD EPYC).", "Our DFT code, r²SCAN+rVV10 single point (12 atoms, 24 k-points, spin-polarised): 25 s on 4 vCPUs (Intel Xeon).", "Our DFT code, r²SCAN+rVV10 single point, 17 runs (spin-polarised, light settings): from 7 s (12 atoms, 160 k-points) to 65 s (24 atoms, 96 k-points) on 16 vCPUs, summing to 7.9 min.", "Our DFT code, r²SCAN+rVV10 relaxation, 4 runs (spin-polarised): from 45 s (12 atoms, 108 k-points, 7 steps) to 1.7 min (24 atoms, 75 k-points, 5 steps) on 16 vCPUs (Intel Xeon), summing to 5.2 min.", "Our DFT code, r²SCAN+rVV10 single point with band energies (12 atoms, 294 k-points, bands at 215 k-points, spin-polarised): 74 s on 16 vCPUs (Intel Xeon).", "Our DFT code, r²SCAN+rVV10 single point with density of states (12 atoms, 63 k-points, 504-point k-mesh for the density of states, spin-polarised): 47 s on 16 vCPUs (Intel Xeon).", "Our DFT code, r²SCAN+rVV10+SOC single point with density of states (12 atoms, 63 k-points, 504-point k-mesh for the density of states): 44 s on 16 vCPUs (AMD EPYC).", "Together these used 4.3 vCPU-hours."]}}